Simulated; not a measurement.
{"formula": "Ba2Pd12Bi7", "space_group": "P-3", "property": "plasma frequency and Fermi velocity", "method": {"name": "r²SCAN", "program": "The DFT code and BoltzTraP2 26.3.1", "known_error": "In our tests on 28 metals, its plasma frequencies missed the measured ones by 13% in the median and were mostly too high, most of all in the magnets Fe and FeSn, at 1.7 and 2.6 times the measured."}, "notes": ["BoltzTraP2 interpolated the bands from 1652 irreducible k-points. The sums over the Fermi surface are at 300 K, without spin–orbit coupling. The plasma frequency is Drude's, unscreened. All electrons are taken to have one mean free path λ, which isn't calculated. Correlations that make electrons heavier are left out."], "values": {"plasma_frequency_eV": 2.67, "rms_fermi_velocity_1e5_m_per_s": 3.48, "resistivity_times_mean_free_path_1e-16_ohm_m2": 25.8, "lowest_plasma_frequency_eV": 2.4, "highest_plasma_frequency_eV": 3.14, "resistivity_times_mean_free_path_along_best_axis_1e-16_ohm_m2": 19.8, "resistivity_times_mean_free_path_along_worst_axis_1e-16_ohm_m2": 30.5}, "structure": {"cell": {"a": 10.606, "c": 4.79}, "sites": [["Ba", "2d", "1/3", "2/3", 0.283], ["Pd", "6g", 0.0574, 0.4331, 0.6965], ["Pd", "6g", 0.1215, 0.8735, 0.3289], ["Bi", "1a", 0, 0, 0], ["Bi", "6g", 0.0956, 0.7049, 0.8069]], "relaxed_in": "r²SCAN", "starting_structure": "a calculated one from the Alexandria database"}, "ground_state": {"method": "r²SCAN", "program": "dft", "energy_above_hull_meV_per_atom": 32, "magnetic_order": "none"}, "notes_on_the_results": {"notes": ["The plasma frequency is 2.40 eV in the ab plane and 3.14 along c, with a root mean square of 2.67. On their own k-mesh, these sums have 0.50 states per eV and atom at the Fermi level.", "The resistivity times λ is 30.5 × 10⁻¹⁶ Ω m² in the ab plane and 19.8 along c, with a harmonic mean of 25.8."]}, "run_times": {"this_property": ["r²SCAN single point with band energies, 10 runs (21 atoms, 128 k-points): from 12 s (bands at 38 k-points) to 3.0 min (bands at 551 k-points) on 16 vCPUs, summing to 14 min.", "BoltzTraP2, band interpolation and Boltzmann transport, 4 runs (21 atoms, 11 bands): from 2 s (38 irreducible k-points) to 14 s (1,652 irreducible k-points) on 4 vCPUs (AMD EPYC), summing to 23 s.", "Together these used 3.7 vCPU-hours."]}}